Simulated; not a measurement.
{"formula": "BaIr2As2", "space_group": "C2/c", "property": "orbital make-up of the electronic states", "method": {"name": "r²SCAN, with Löwdin's projections of the states", "program": "our DFT code", "known_error": "In our tests on 61 crystals, our DFT code and VASP agreed within 0.05 eV on a centre and 1 point on a share nine times in ten, but another choice of orbitals often changes a share by 10 to 60% of itself, and typically moves a centre by 0.1 eV, or by 0.3 for an early metal's d and 0.7 for a metal's p."}, "notes": ["Our DFT code projects the states on free atoms' orbitals, made orthogonal by Löwdin's method, and our own script averages over energy, so counts and shares are approximate.", "A shell's centre is the mean energy of the middle 80% of its filled states, over all its element's atoms, and its marks are the means around their 10% and 90% points. Its count includes its share of the bonds, so a formally empty shell has one too.", "Energies are from the Fermi level, and states are counted down to −12 eV, or −17 for Ba 5p, As 4s and As 4p. A shell may have gaps between its marks, so its centre is a mean and needn't be a level. Weight in a distant band can pull a mark far out, and the centre too.", "Densities of states are of both spins, and are converged to about 5%, except beside narrow peaks and in dips. Those at the Fermi level are averaged over about 0.1 eV, so beside a steep edge they take in its tail.", "The rest of the states lies in shells that aren't named, such as most elements' outer s, or in no orbital, as between the atoms. Most metals' empty p shells aren't projected on, so their neighbours' counts and shares take in part of that weight.", "The empty d shell of Ba is projected on for the shares, and not for the counts.", "The d shell of Ba is wide enough to take in part of the neighbours' states, so its weight at the Fermi level can be too high.", "These states are calculated without spin–orbit coupling, which would split Ba 5p and Ir 5d."], "values": {"filled_shells": {"Ba 5p": {"electrons_per_atom": 6.0, "centre_eV": -13.88, "lower_mark_eV": -14.3, "upper_mark_eV": -13.0}, "Ir 5d": {"electrons_per_atom": 8.1, "centre_eV": -3.18, "lower_mark_eV": -5.7, "upper_mark_eV": -1.2}, "As 4s": {"electrons_per_atom": 1.7, "centre_eV": -12.19, "lower_mark_eV": -13.8, "upper_mark_eV": -6.8}, "As 4p": {"electrons_per_atom": 3.7, "centre_eV": -4.6, "lower_mark_eV": -7.1, "upper_mark_eV": -1.3}}, "states_at_the_fermi_level_per_eV_per_atom": 0.3, "mean_states_per_eV_per_atom_in_ranges_from_the_fermi_level": {"−1.5 to 0 eV": 0.5, "−0.3 to 0 eV": 0.35, "0 to 0.3 eV": 0.31, "0 to 1.5 eV": 0.46}, "shares_at_the_fermi_level_percent": {"Ir 5d": 48, "As 4p": 23, "Ba 5d": 14, "As 4s": 4, "the rest": 10}, "states_at_the_fermi_level_per_eV_per_atom_of_its_element": {"Ba 5d": 0.22, "Ir 5d": 0.37, "As 4s": 0.033, "As 4p": 0.17}}, "structure": {"cell": {"a": 11.127, "b": 6.959, "c": 7.84, "beta": 132.79}, "sites": [["Ba", "4e", 0, 0.1184, 0.25], ["Ir", "8f", 0.1099, 0.3937, 0.7072], ["As", "8f", 0.1876, 0.3595, 0.0872]], "relaxed_in": "r²SCAN", "starting_structure": "a calculated one from the Alexandria database"}, "ground_state": {"method": "r²SCAN", "program": "our DFT code", "energy_above_hull_meV_per_atom": 24, "magnetic_order": "none"}, "notes_on_the_results": {"notes": ["Within 1.5 eV of the Fermi level the density of states, per eV and atom and averaged over about 0.1 eV, is highest (0.76) at the lower end of that range. Within 1.5 eV of the Fermi level it is lowest (0.30) at the Fermi level.", "The remaining notes are on the crystal's structure and ground state.", "The crystal lies 24 meV per atom above another structure of this formula, one built by analogy with a form of BaRh₂As₂, in space group I4/mmm."]}, "run_times": {"this_property": ["Our DFT code, r²SCAN single point with density of states, 2 runs (10 atoms, 7×7×7 k-mesh, 13×13×13 k-mesh for the density of states): 46 to 51 s each on 16 vCPUs (AMD EPYC).", "Of these, the runs added for the analysis of the shells (methods run: r²SCAN) used 14 vCPU-minutes.", "Of these, the runs added for the analysis of the Fermi level (methods run: r²SCAN) used 12 vCPU-minutes.", "A calculation may also rest on runs that weren't added for it."]}}